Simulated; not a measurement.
{"property": "segregation of a dopant, solute or vacancy to a planar fault", "host": "Hf", "host_structure": "hcp", "fault": "I2 stacking fault on (0 0 0 1)", "guest": "In on a site of Hf", "series": ["Guests on sites of Hf at the I2 stacking fault on (0 0 0 1) in hcp Hf"], "definition": "A segregation energy is that of the cell with the guest at a site, less that with it at the reference, 11.4 Å from the fault's middle. A negative one means that the fault binds the guest.", "method": "r²SCAN, with plane waves and PAW, in a fixed periodic cell of 120 sites, in which the faults lie 25 Å apart and the guest 11.1 Å from its images. The learned potential PET-MAD, which knows no charge, relaxed 12 starts, with the guest or its neighbours pushed off each site. r²SCAN relaxed every atom, from each ideal site, keeping each start's symmetry. The plane waves faded out smoothly about a cutoff of 360 eV, with Gaussian smearing of 0.2 eV, and energies are taken to zero width. It was relaxed on 3×3×1 k-points, and its energy is on 6×6×2. The DFT code's search for lower electronic states ran on each final structure, on the coarser mesh, and included magnetic ones. PBEsol and RPBE repeated the main sites as single points on r²SCAN's structures, at 300 and 300 eV. The structures were scaled by 0.989 for PBEsol and 1.012 for RPBE, which brings the pure host to that functional's own volume. There is no spin–orbit coupling, and no vibration or temperature. Neighbours are listed out to 3.81 Å, or to 1.22 times the nearest one's distance if that is more.", "known_errors": "No segregation energy has been checked directly. The changes that they imply in an intrinsic fault's energy missed their check against four measured alloys of Cu and Ag, with 5 to 10% of solute: all fell, as measured, but the median error was 75% (8 mJ/m²), and the three of Cu fell too far. Wider or longer cells, or denser k-meshes, moved the energies of ten substitutional solutes in nonmagnetic elemental metals by 0.005 eV (5%) on average, and at most by 0.02. Larger cells weren't tried in compounds. A search with three times the starts and no symmetry changed one of 13 cases drawn at random, none of them an interstitial, by over 0.01 eV. That was Ni in TiN, by 0.06, which can leave its site in several directions. A metal's expansion is an estimate, corrected by the finer mesh's stress and a guessed stiffness, and can differ by 0.05 Å from its relaxed structure's.", "segregation_energy_on_the_site_nearest_the_fault's_middle_eV": {"r2SCAN": -0.394, "PBEsol": -0.382, "RPBE": -0.363}, "agreement": "The methods agree on the sign. They span 0.031, or 8% of their mean size.", "sites": [{"height_ang": -1.28, "segregation_energy_eV": {"r2SCAN": -0.394, "PBEsol": -0.382, "RPBE": -0.363}, "r2SCAN": {"without_the_guest": {"stacking": "cubic", "neighbours_ang": "3 Hf at 3.144, 3 Hf at 3.160, 6 Hf at 3.199"}, "neighbours_ang": "3 Hf at 3.160, 3 Hf at 3.176, 6 Hf at 3.210", "move_off_the_site_ang": 0.04, "segregation_on_the_coarser_mesh_eV": -0.37}}, {"height_ang": -3.83, "segregation_energy_eV": {"r2SCAN": -0.283, "PBEsol": -0.242, "RPBE": -0.239}, "r2SCAN": {"without_the_guest": {"stacking": "hexagonal", "neighbours_ang": "3 Hf at 3.137, 3 Hf at 3.144, 6 Hf at 3.199"}, "neighbours_ang": "3 Hf at 3.135, 3 Hf at 3.160, 6 Hf at 3.202", "move_off_the_site_ang": 0.03, "segregation_on_the_coarser_mesh_eV": -0.265}}, {"height_ang": -8.88, "segregation_energy_eV": {"r2SCAN": 0.02}, "r2SCAN": {"without_the_guest": {"stacking": "hexagonal", "neighbours_ang": "3 Hf at 3.123, 3 Hf at 3.130, 6 Hf at 3.199"}, "neighbours_ang": "3 Hf at 3.133, 3 Hf at 3.137, 6 Hf at 3.185", "move_off_the_site_ang": 0.0, "segregation_on_the_coarser_mesh_eV": 0.015}}, {"height_ang": -11.41, "role": "the reference", "stands_at_eV": 0.0, "r2SCAN": {"without_the_guest": {"stacking": "hexagonal", "neighbours_ang": "3 Hf at 3.125, 3 Hf at 3.130, 6 Hf at 3.199"}, "neighbours_ang": "6 Hf at 3.135, 6 Hf at 3.183", "move_off_the_site_ang": 0.0}}], "change_in_the_fault's_energy_for_each_percent_of_those_sites_mJ_per_m2": {"about": "It's an estimate for dilute guests spread at random, with no segregation. One part sums the energies on the 4 atomic planes of Hf nearest the fault, and is uncertain by about 1.4, from the reference alone. The other is from the fault's own stress, as each per cent changes the lattice by −0.023%, taken as alike along all axes.", "r2SCAN": -24.7, "its_parts": {"from_the_sites": -24.5, "from_the_lattice": -0.2}}, "relaxation_volume_at_the_reference_from_the_cell's_pressure_r2SCAN_ang3": -1.6, "clean_fault_r2SCAN": {"energy_mJ_per_m2": 346, "expansion_along_the_normal_ang": 0.1, "volume_for_each_site_ang3": 22.45}, "perfect_crystal_r2SCAN": {"space_group": "P6_3/mmc (194)", "unstrained_cell_to_which_the_indices_refer": {"a_ang": 3.198, "b_ang": 3.198, "c_ang": 5.047, "alpha": 90.0, "beta": 90.0, "gamma": 120.0}, "bulk_modulus_at_fixed_shape_and_sites_GPa": 110}, "structures_r2SCAN": {"about": "The atoms are those nearest the guest, in Å from it, with z along the fault's normal.", "cell_ang": [[9.596, -5.54, 0.0], [0.0, 11.08, 0.0], [-1.599, -0.923, 25.337]], "at_a_height_of_-1.28_ang": ["In 0.000 0.000 0.000", "Hf 1.614 0.932 2.553", "Hf 0.001 -1.861 2.554", "Hf -1.611 0.931 2.554", "Hf -1.585 -0.915 -2.596", "Hf 1.585 -0.915 -2.597", "Hf 0.000 1.830 -2.597", "Hf 1.610 2.775 -0.042", "Hf 3.208 0.007 -0.042", "Hf -1.598 -2.783 -0.043", "Hf -3.209 0.007 -0.043", "Hf 1.598 -2.786 -0.043", "Hf -1.613 2.777 -0.043", "Hf -3.234 -1.867 2.562", "Hf 3.237 -1.867 2.562", "Hf 0.002 3.737 2.562", "Hf 0.001 -3.732 -2.610", "Hf -3.232 1.867 -2.610", "Hf 3.234 1.867 -2.611", "Hf -0.001 0.000 -5.071", "Hf -1.597 -0.922 5.058", "Hf 1.597 -0.922 5.059", "Hf 0.000 1.844 5.059", "Hf -1.600 -4.594 2.524", "Hf -4.778 0.911 2.524", "Hf 1.603 -4.594 2.524", "Hf -3.177 3.685 2.524", "Hf 3.189 -3.685 -2.577", "Hf -1.597 4.604 -2.577", "Hf 4.786 -0.919 -2.577"], "at_the_reference": ["In 0.000 0.000 0.000", "Hf -1.595 -0.921 -2.536", "Hf 1.598 -0.922 2.535", "Hf 1.596 -0.921 -2.537", "Hf 0.001 1.845 2.535", "Hf 0.001 1.843 -2.537", "Hf -1.597 -0.922 2.536", "Hf 1.618 2.741 -0.005", "Hf 3.182 0.031 -0.005", "Hf -1.565 -2.773 -0.005", "Hf 1.564 -2.773 -0.006", "Hf -3.184 0.031 -0.005", "Hf -1.620 2.741 -0.006", "Hf 0.001 -3.724 2.542", "Hf -3.225 1.863 2.542", "Hf 0.001 -3.724 -2.544", "Hf -3.224 1.862 -2.544", "Hf 3.227 1.863 2.542", "Hf 3.226 1.862 -2.544", "Hf 0.000 0.000 5.001", "Hf -0.001 0.000 -5.012", "Hf -4.780 -0.908 2.524", "Hf -3.176 -3.686 2.524", "Hf 3.178 -3.686 2.525", "Hf 3.177 -3.686 -2.527", "Hf 4.781 -0.907 -2.526", "Hf -1.603 4.595 2.525", "Hf -1.604 4.594 -2.527", "Hf 1.605 4.594 -2.526", "Hf -0.001 5.511 -0.006"]}, "run_times": ["r²SCAN relaxation of the perfect crystal, in the DFT code (2 atoms): 20 s on 8 vCPUs (AMD EPYC).", "r²SCAN relaxation of a fault, with single points of it and of the perfect crystal, in the DFT code (10 atoms): 717 s on 16 vCPUs (Intel Xeon).", "a search of a guest's sites and forms on the learned potential PET-MAD (120 atoms): 31 s on 16 vCPUs (AMD EPYC).", "r²SCAN runs of the wide cell without a guest, in the DFT code, 2 runs (120 atoms): 339 to 1,050 s each on 16 vCPUs (AMD EPYC 9755, Intel Xeon).", "r²SCAN relaxation and single point of a guest at one site, in the DFT code, 4 runs (120 atoms): 2,591 to 3,706 s each on 16 vCPUs (AMD EPYC, Intel Xeon, Intel Xeon 6975P-C).", "PBEsol search for the perfect crystal's volume, in the DFT code (2 atoms): 12 s on 8 vCPUs (Intel Xeon).", "PBEsol single points on r²SCAN's structures, in the DFT code, 3 runs (120 atoms): 1,165 to 1,187 s each on 16 vCPUs (AMD EPYC, Intel Xeon, Intel Xeon 6975P-C).", "RPBE search for the perfect crystal's volume, in the DFT code (2 atoms): 15 s on 8 vCPUs (Intel Xeon).", "RPBE single points on r²SCAN's structures, in the DFT code, 3 runs (120 atoms): 1,209 to 1,459 s each on 16 vCPUs (AMD EPYC 9755, Intel Xeon 6975P-C)."]}